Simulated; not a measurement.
{"formula": "BaCu6Ge2S8", "space_group": "Pbcm", "property": "refractive index and optical absorption", "method": {"name": "r²SCAN by independent particles, moved to HSE06's gap, without excitons, local fields, phonons or spin–orbit coupling", "program": "dft", "known_error": "In our tests on 54 crystals with direct gaps over 1.2 eV, it missed the refractive index measured below the gap by 3% on average, while Abbe numbers were about a quarter too high, and absorption near the edge was often only half the measured."}, "notes": ["The onsets share the error of HSE06's gap. In our tests on 80 compounds of Cu or Ag, HSE06 missed the measured gap by 0.35 eV on average, and was usually too narrow.", "The remaining notes are on the crystal's structure and ground state.", "r²SCAN puts Cu's and Ag's filled d levels too high, so such a compound's gap is typically 0.6 to 1.1 eV too narrow, and can close."], "caution": "Some of these results are doubtful; see the notes after them.", "structure": {"cell": {"a": 6.109, "b": 11.979, "c": 17.485}, "sites": [["Ba", "4d", 0.0693, 0.2281, 0.25], ["Cu", "8e", 0.0517, 0.0042, 0.6285], ["Cu", "8e", 0.4424, 0.5926, 0.5469], ["Cu", "8e", 0.4924, 0.2059, 0.1247], ["Ge", "4c", 0.0082, 0.25, 0], ["Ge", "4d", 0.4566, 0.9573, 0.25], ["S", "4d", 0.1903, 0.4962, 0.25], ["S", "4d", 0.4219, 0.7716, 0.25], ["S", "8e", 0.2251, 0.63, 0.0556], ["S", "8e", 0.2285, 0.1656, 0.584], ["S", "8e", 0.3128, 0.0269, 0.1404]], "relaxed_in": "r²SCAN", "starting_structure": "a calculated one from the Materials Project"}, "values": {"refractive_index_at_long_wavelengths": 2.7, "electronic_permittivity": 7.31, "refractive_index_at_589_nm": 3.08, "refractive_index_at_589_nm_by_polarisation": {"along a": 3.15, "along b": 2.99, "along c": 3.09}, "birefringence_at_long_wavelengths": 0.08, "birefringence_at_589_nm": 0.164, "abbe_number": null, "onset_of_direct_absorption_at_1_per_μm_eV": 2.13, "onset_above_band_gap_eV": 0.04, "onset_of_direct_absorption_at_10_per_μm_eV": 2.78, "direct_absorption_at_589_nm_per_μm": 0.46, "efficiency_of_an_ideal_solar_cell_0.5_μm_thick_by_direct_absorption_percent": 19.4}, "ground_state": {"method": "r²SCAN", "program": "dft", "energy_above_hull_meV_per_atom": 24, "magnetic_order": "none"}, "notes_on_the_results": {"notes": ["Every transition is moved up by 0.90 eV, which makes the least direct gap 2.09 eV, as in HSE06. That is also its band gap.", "The transition across r²SCAN's least direct gap, at Γ, is allowed: its Kane energy 2|p|²/m is 3.27 eV, as a mean over polarisations (3.6 along a, 2.3 along b and 3.9 along c). That is summed over the 3 transitions within about 0.03 eV of the lowest.", "The polarisations' onsets lie close together: their spread, from where one reaches 1 per μm to where all do, is 0.05 eV.", "Up to 9 eV, the mean ε₂, smoothed by 0.1 eV, has peaks of 8.4 at 4.9 eV and 8.0 at 8.3 eV.", "Light of 589 nm lies above the direct gap, so the index there is the real part of a complex one, which we haven't tested and which can change fast with the wavelength. The mean index rises by 0.2953 from 656 to 486 nm, for an Abbe number of 7.1, which doesn't count, since the crystal absorbs at or near those wavelengths.", "Sunlight (AM1.5G) offers 12.6 mA/cm² above the band gap of 2.09 eV, of which a film 500 nm thick on a mirror, with no reflection at its front, absorbs 11.8. With only the radiative loss of a perfect absorber with that gap, a film's efficiency would be 19.4%."]}, "run_times": {"this_property": ["HSE06 single point with band energies (68 atoms, 4 k-points, bands at 3 k-points): 75 s on 32 vCPUs (AMD EPYC).", "r²SCAN single point with independent-particle optics (68 atoms, 16 k-points, 8-point k-mesh for the optics, 668 bands, k·p interpolation between the k-points): 2.8 min on 16 vCPUs (AMD EPYC).", "r²SCAN single point with independent-particle optics (68 atoms, 16 k-points, 1 k-point for the optics, 112 empty bands): 2.1 min on 16 vCPUs (AMD EPYC).", "Together these used 2.0 vCPU-hours."]}}